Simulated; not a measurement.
{"formula": "AuIrS2", "space_group": "C2/c", "property": "Mössbauer parameters", "of": {"nucleus": "197Au"}, "method": {"name": "r²SCAN", "program": "dft", "known_error": "Those of linear gold(I) were 11 to 38% too small, and those of square-planar gold(III) up to 1.9 mm/s off, most of all where the measured one is near zero."}, "notes": ["Spin–orbit coupling is left out, which can move the gradients at and beside Au and Ir. In our tests it moved some heavy elements' by next to nothing, and Bi's in Bi₂Se₃ by over half."], "structure": {"cell": {"a": 14.02, "b": 3.579, "c": 6.227, "beta": 107.12}, "sites": [["Au", "4a", 0, 0, 0], ["Ir", "4c", 0.25, 0.25, 0], ["S", "8f", 0.1629, 0.2378, 0.611]], "relaxed_in": "r²SCAN", "starting_structure": "a calculated one from the Alexandria database"}, "values": {"sites": {"Au": {"isomer_shift_mm_per_s": null, "quadrupole_splitting_mm_per_s": -4.07, "Vzz_1e21_V_per_m2": -38.1, "asymmetry": 0.2, "Vzz_axis": "towards a neighbouring S"}}}, "ground_state": {"method": "r²SCAN", "program": "dft", "energy_above_hull_meV_per_atom": 80, "magnetic_order": "none"}, "notes_on_the_results": {"notes": ["The parameters are for atoms at rest. Velocities are for the γ ray of 77.3 keV. The splitting has the sign of eQVzz, for the ground level's tabulated quadrupole moment Q of +547 mb (Stone, IAEA, INDC(NDS)-0833, 2021).", "At Au the isomer shift comes out as +1.81 mm/s.", "By Löwdin's projections in the DFT code, Au's d orbitals hold 9.68 electrons, and dxy + dx²−y² − (dxz + dyz)/2 − dz² is +0.24, with z along the axis of Vzz. These counts move charge from anions to cations, so they compare only between sites with like neighbours, and to about 0.03 electron. A positive imbalance makes Vzz more positive, but uneven p orbitals, which aren't counted, often outweigh it.", "The isomer shift is against a source in Pt, from the density at the nucleus by a straight line that is fitted to the measured shifts of 12 sites. It misses those by nearly a fifth of their range, so the shift isn't given as a value.", "The remaining notes are on the crystal's structure and ground state.", "The crystal lies 80 meV per atom above another structure of this formula, one from OQMD in space group R-3m.", "At its size, the gap in r²SCAN is typically 20 to 40% too narrow, by our tests, and can be under half the real one."]}, "run_times": {"this_property": ["r²SCAN single point with electric field gradients (8 atoms, 288 k-points): 34 s on 4 vCPUs (Intel Xeon).", "r²SCAN single point (8 atoms, 288 k-points): 31 s on 4 vCPUs (Intel Xeon).", "Together these used 4.3 vCPU-minutes."]}}